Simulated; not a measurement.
{"formula": "CoB4O7", "space_group": "Cmcm", "property": "surface energy and band edges", "of": {"face": "(1 0 0)", "termination": "O, with B at 0.83 Å beneath it as cut"}, "method": {"name": "r²SCAN+U (U = 2.3 eV on Co) on a slab", "program": "dft", "known_error": "Magnets with a gap are untested, and on ten faces of other crystals ionisation energies were on average 0.8 eV too low in r²SCAN and 0.4 eV off in HSE06, and up to 1.7 and 1.1 too low. No slab in those tests had a U."}, "notes": ["The slab was started in the crystal's magnetic order, and no other was tried at the face.", "The band edges are the crystal's own, and leave out the face's states in the gap.", "The moments are sizes, for each element's outermost atoms, however deep those lie. Each is within a sphere whose radius is about 0.4 of its atom's shortest bond, so a change in that bond at the face changes the value by that alone.", "The cut isn't flat, but goes round some atoms.", "The cut breaks 11.9 B–O (1.56 Å) bonds per nm², for the two new faces together.", "In the slab's middle, the orbitals that have a U started from the crystal's own filling. Near its faces they went on from a thinner slab's, which had started from that too. The free atoms were slightly shaken. The outer ions' other fillings weren't searched, and one may lie lower.", "The slab is bare and stoichiometric. A learned potential (PET-OMat) chose its cut and starting positions, from which r²SCAN+U relaxed it, with its middle held. A reconstruction may have been missed.", "The remaining notes are on the crystal's structure and ground state.", "A real form can lie above another if it is made at high pressure or temperature. DFT can also misrank two forms, as r²SCAN puts rutile above anatase, and hcp Co above bcc.", "In our tests on oxides, the gap in r²SCAN with a U missed measured ones by 0.5 eV on average, and was about as often too wide as too narrow.", "r²SCAN+U can choose the wrong magnetic order, or give one to a crystal that really has none."], "values": {"surface_energy_J_per_m2": 0.91, "ionisation_energy_eV": 9.65, "electron_affinity_eV": 5.69, "gap_at_face_eV": 3.17, "filled_surface_states_above_valence_top_eV": 0.8, "tensile_surface_stress_averaged_over_directions_N_per_m": 2.7, "outer_atoms_move_out_from_slab_middle_A": {"O": 0.06}, "moment_within_spheres_of_topmost_atoms_μB": {"Co": 2.59}, "their_moment_within_spheres_in_the_crystal_μB": {"Co": 2.61}}, "structure": {"cell": {"a": 10.859, "b": 6.474, "c": 5.174}, "sites": [["Co", "4c", 0, 0.2421, 0.25], ["B", "8e", 0.2966, 0, 0], ["B", "8g", 0.1172, 0.808, 0.25], ["O", "4c", 0, 0.9208, 0.25], ["O", "8g", 0.22, 0.9756, 0.25], ["O", "16h", 0.1287, 0.3172, 0.5225]], "relaxed_in": "r²SCAN+U (U = 2.3 eV on Co)", "starting_structure": "a calculated one from the Materials Project", "slab": {"atoms": 144, "thickness_A": 16.3, "surface_cell": {"a": 6.47, "b": 10.35, "gamma": 90.0}}}, "ground_state": {"method": "r²SCAN+U", "program": "dft", "energy_above_hull_meV_per_atom": 24, "magnetic_order": "antiferromagnetic"}, "notes_on_the_results": {"notes": ["A calculation of the band edges in HSE06 failed.", "The remaining notes are on the crystal's structure and ground state.", "The crystal lies 24 meV per atom above another structure of this formula, one from the Materials Project in space group Pbca."]}, "run_times": {"this_property": ["The learned potential PET-OMat, first guess at the structure, which DFT may not use (48 atoms): 12 s on 4 vCPUs (AMD EPYC).", "The learned potential PET-OMat, screening and relaxations of candidate slabs, 4 runs: from 2.5 min (at most 96 atoms, 1 face) to 14 min (at most 200 atoms, 8 faces) on 16 vCPUs (AMD EPYC), summing to 29 min.", "r²SCAN+U relaxation in a fixed cell, 9 runs (spin-polarised): from 61 s (48 atoms, 9 k-points, cell with vacuum, 6 steps) to 4.0 min (144 atoms, 6 k-points, cell with vacuum, 6 steps) on 16 vCPUs (AMD EPYC), summing to 18 min.", "r²SCAN+U single point, 12 runs (spin-polarised): from 15 s (48 atoms, 4 k-points, cell with vacuum) to 2.0 min (144 atoms, 8 k-points, cell with vacuum) on 16 vCPUs (AMD EPYC), summing to 10 min.", "r²SCAN+U single point with band energies, 5 runs (spin-polarised): from 13 s (48 atoms, 18 k-points, bands at 1 k-point) to 4.5 min (144 atoms, 8 k-points, bands at 17 k-points, cell with vacuum) on 16 vCPUs (AMD EPYC), summing to 11 min.", "HSE06 single point with band energies (48 atoms, 18 k-points, bands at 3 k-points, spin-polarised): 71 s on 16 vCPUs (AMD EPYC).", "HSE06 single point, unfinished, 2 runs (96 atoms, 4 k-points, spin-polarised, cell with vacuum): 10 h each on 16 vCPUs (AMD EPYC).", "HSE06 single point (48 atoms, 4 k-points, spin-polarised, cell with vacuum): 24 min on 16 vCPUs (AMD EPYC).", "Together these used 345 vCPU-hours.", "These runs were for 3 cuts of its faces together."]}}